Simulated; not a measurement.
{"formula": "Sr2YGaTe5", "space_group": "Cmc2_1", "property": "effective masses", "method": {"name": "r²SCAN+rVV10 without spin–orbit coupling or phonons, as the bare bands' conductivity masses, averaged over each edge's carriers at 300 K", "program": "The DFT code and BoltzTraP2 26.3.1", "known_error": "In our tests against HSE06 with spin–orbit coupling, r²SCAN's mean masses were 8% off for the electrons of 12 semiconductors and 13% off for the holes of nine, which were mostly too light."}, "notes": ["A carrier's mass is the harmonic mean over directions.", "The distance to the next band is the least at one k-point, among the states within 0.1 eV of the edge.", "Spin–orbit coupling on its heavy atoms can change the masses markedly.", "The remaining notes are on the crystal's structure and ground state.", "Without spin–orbit coupling, a narrow gap in r²SCAN+rVV10 of a compound of Sb, Te, Hg or Tl can be too wide as well as too narrow.", "With spin–orbit coupling a gap in r²SCAN+rVV10 is usually too narrow, so it needn't be nearer the real one than the gap without."], "values": {"electron_mass_mₑ": 0.26, "electron_masses_by_direction_mₑ": {"along a": 0.14, "along c": 0.25, "along b": 2.2}, "electron_density_of_states_mass_mₑ": 0.36, "effective_density_of_conduction_states_at_300_K_per_cm3": 5.4e+18, "conduction_bottom_at": "Γ", "distance_to_the_next_conduction_band_eV": 0.46, "hole_mass_mₑ": 0.83, "hole_masses_by_direction_mₑ": {"along b": 0.44, "along a": 1.3, "along c": 1.7}, "hole_density_of_states_mass_mₑ": 1.2, "effective_density_of_valence_states_at_300_K_per_cm3": 3.2e+19, "valence_top_at": "Γ", "distance_to_the_next_valence_band_eV": 0.0}, "structure": {"cell": {"a": 4.355, "b": 19.865, "c": 13.715}, "sites": [["Sr", "4a", 0, 0.1194, 0], ["Sr", "4a", 0, 0.1249, 0.3582], ["Y", "4a", 0, 0.2048, 0.6582], ["Ga", "4a", 0, 0.4404, 0.2521], ["Te", "4a", 0, 0.0438, 0.6399], ["Te", "4a", 0, 0.2937, 0.0055], ["Te", "4a", 0, 0.3134, 0.319], ["Te", "4a", 0, 0.3555, 0.6774], ["Te", "4a", 0, 0.4981, 0.9167]], "relaxed_in": "r²SCAN+rVV10", "starting_structure": "a calculated one from the Alexandria database"}, "ground_state": {"method": "r²SCAN+rVV10", "program": "dft", "energy_above_hull_meV_per_atom": 9, "magnetic_order": "none"}, "run_times": {"this_property": ["r²SCAN+rVV10 single point with band energies, 6 runs (18 atoms, 80 k-points): from 24 s (bands at 28 k-points) to 1.9 min (bands at 320 k-points) on 16 vCPUs (AMD EPYC), summing to 7.4 min.", "BoltzTraP2, band interpolation and Boltzmann transport (18 atoms, 8 bands, 579 irreducible k-points): 16 s on 4 vCPUs (Intel Xeon).", "Together these used 2.0 vCPU-hours."]}}